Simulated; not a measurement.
{"formula": "Mg2CdZnO4", "space_group": "I-42m", "property": "Seebeck coefficient against doping and temperature", "of": {"carriers": "electrons"}, "method": {"name": "Boltzmann equation at a constant relaxation time, on r²SCAN's bands with spin–orbit coupling", "program": "Our DFT code and BoltzTraP2 26.3.1", "known_error": "In our only tests with gaps over 1 eV in r²SCAN, on three oxides and TiCoSb, whose gaps reach 2.2 eV, it fell short of all 14 measured coefficients, typically by a third."}, "notes": ["BoltzTraP2 interpolated the bands from 136 k-points that symmetry leaves distinct, and misses further points near the edges by about 1 meV.", "Each mass is that of one parabolic band with as many electrons and the same conductivity or Seebeck coefficient.", "The values without an axis are for grains of all orientations side by side.", "While one sign of carrier conducts, the coefficient depends on how the relaxation time changes with energy, and not on its length. The second set of values has scattering in proportion to the density of states, which in doped crystals missed measurements by more, nearly always falling short, and sometimes had the wrong sign.", "The highest power factor is sought among the dopings of 10¹⁷ to 10²¹ per cm³ that give the coefficient the carriers' own sign, and leave the Fermi level within 0.5 eV of the gap.", "Doping only moves the Fermi level in the static crystal's bands, which is crude at 10²¹ per cm³. Phonon drag and polarons are left out, and whether the crystal can be so doped or so heated isn't calculated.", "The remaining notes are on the crystal's structure and ground state.", "The gap of an oxide of Zn, Cd, In or tetravalent Sn in r²SCAN is often half the real one."], "caution": "Some of these results are doubtful; see the notes after them.", "structure": {"cell": {"a": 4.707, "c": 9.241}, "sites": [["Mg", "4d", 0, 0.5, 0.25], ["Cd", "2a", 0, 0, 0], ["Zn", "2b", 0, 0, 0.5], ["O", "8i", 0.2304, 0.2304, 0.3649]], "relaxed_in": "r²SCAN", "starting_structure": "a calculated one from the Alexandria database"}, "values": {"net_doping_per_cm3": [1e+18, 1e+19, 1e+20, 1e+21], "seebeck_coefficient_microvolt_per_K": {"300 K": [-330, -149, -41, null], "600 K": [-421, -229, -80, null], "900 K": [-476, -281, -114, null]}, "seebeck_coefficient_with_scattering_by_density_of_states_microvolt_per_K": {"300 K": [-280, -110, -22, null], "600 K": [-369, -181, -46, null], "900 K": [-422, -229, -71, null]}, "seebeck_coefficient_by_axis_microvolt_per_K": {"a": {"300 K": [-330, -149, -41, null], "600 K": [-420, -229, -80, null], "900 K": [-475, -281, -114, null]}, "c": {"300 K": [-331, -150, -42, null], "600 K": [-422, -230, -81, null], "900 K": [-477, -283, -116, null]}}, "conductivity_over_relaxation_time_1e18_per_ohm_m_s": {"300 K": [0.098, 0.96, 8.5, null], "600 K": [0.093, 0.92, 8.3, null], "900 K": [0.089, 0.88, 8.1, null]}, "conductivity_over_relaxation_time_by_axis_1e18_per_ohm_m_s": {"a": {"300 K": [0.1, 0.98, 8.6, null], "600 K": [0.095, 0.94, 8.4, null], "900 K": [0.091, 0.9, 8.2, null]}, "c": {"300 K": [0.093, 0.91, 8.2, null], "600 K": [0.089, 0.88, 8.1, null], "900 K": [0.086, 0.85, 7.9, null]}}, "fermi_level_above_the_conduction_band_bottom_eV": {"300 K": [-0.03, 0.05, 0.26, null], "600 K": [-0.12, 0.01, 0.25, null], "900 K": [-0.23, -0.04, 0.23, null]}, "conductivity_mass_in_electron_masses": {"300 K": [0.29, 0.29, 0.33, null], "600 K": [0.3, 0.31, 0.34, null], "900 K": [0.32, 0.32, 0.35, null]}, "seebeck_mass_in_electron_masses": {"300 K": [0.28, 0.28, 0.3, null], "600 K": [0.28, 0.29, 0.3, null], "900 K": [0.29, 0.29, 0.3, null]}, "highest_power_factor_over_relaxation_time_1e10_W_per_m_K2_s": {"300 K": 2.2, "600 K": 6.0, "900 K": 11}, "doping_at_that_power_factor_per_cm3": {"300 K": 1e+19, "600 K": 4e+19, "900 K": 7e+19}, "seebeck_coefficient_at_that_power_factor_microvolt_per_K": {"300 K": -134, "600 K": -135, "900 K": -133}, "gap_of_these_bands_eV": 1.9}, "ground_state": {"method": "r²SCAN", "program": "our DFT code", "energy_above_hull_meV_per_atom": 99, "magnetic_order": "none"}, "repeats": [{"of": "Boltzmann transport at a constant relaxation time", "report": ["Where the record gives no value, any figure that this repeat has for it isn't a value either.", "It rests on VASP's bands in r²SCAN, with spin–orbit coupling. Only the bands were repeated. Any amount by which they were moved apart is set by the first code's gaps, and is unchecked. The interpolation, the sums and what is assumed of the scattering are the same for both codes.", "The bands then have a gap of 1.89 eV.", "At the same dopings, the Seebeck coefficients in μV/K are −330, −149, −41 and none at 300 K; −421, −229, −80 and none at 600 K; −476, −281, −114 and none at 900 K.", "The doped conductivities over the relaxation time, in 10¹⁸/(Ω m s), are 0.098, 0.96, 8.5 and none at 300 K; 0.093, 0.92, 8.3 and none at 600 K; 0.089, 0.88, 8.1 and none at 900 K."], "run_times": {"this_calculation": ["BoltzTraP2, band interpolation and Boltzmann transport (8 atoms, 18 bands, 136 irreducible k-points): 12 s on 4 vCPUs (AMD EPYC).", "BoltzTraP2, band interpolation and search for valleys (8 atoms, 18 bands, 136 irreducible k-points): 3 s on 4 vCPUs (AMD EPYC)."]}}], "notes_on_the_results": {"notes": ["The bands have a gap of 1.90 eV, against a gap of 1.91 eV without spin–orbit coupling.", "Within 0.3 eV of their bottom, the conduction bands have minima at Γ (one valley).", "A null Seebeck coefficient at one doping is where the Fermi level would lie over 0.5 eV beyond the gap, which wasn't calculated."]}, "run_times": {"this_property": ["Our DFT code, r²SCAN+SOC single point with band energies, 2 runs (8 atoms, 5×5×5 k-mesh): 9 s (bands at 48 k-points) and 13 s (bands at 99 k-points) on 16 vCPUs (AMD EPYC).", "Our DFT code, r²SCAN+SOC single point with band energies (8 atoms, 5×5×5 k-mesh, bands at 17 k-points): 16 s on 4 vCPUs (AMD EPYC).", "BoltzTraP2, band interpolation and Boltzmann transport (8 atoms, 18 bands, 136 irreducible k-points): 9 s on 4 vCPUs (AMD EPYC).", "BoltzTraP2, band interpolation and search for valleys (8 atoms, 18 bands, 136 irreducible k-points): 3 s on 4 vCPUs (AMD EPYC).", "Together these used 7.7 vCPU-minutes."]}}